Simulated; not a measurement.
{"material": "Ni₄B₃ on BP(110)", "family": "metallic compounds on III–V and II–VI semiconductors", "design": {"semiconductor": "BP", "face": "(110)", "contact": "Ni4B3"}, "name": "Ni₄B₃ on BP(110)", "semiconductor": "BP", "semiconductor_face": "(110)", "contact": "Ni4B3", "contact_structure": "relaxed from COD 1510942", "contact_space_group": "C2/c", "spin": "none, so any magnetic order is left out", "terminating_element": null, "segregated_element": null, "method": "Periodic cells of alternating semiconductor and contact, each with two interfaces and its own orientation of the contact, which takes the strain. The learned potential PET-MAD chose each cell's endings and arrangement. Our DFT code then relaxed all but the semiconductor's middle in r²SCAN (PAW, 480 eV). A barrier joins r²SCAN's Fermi level to the bulk's HSE06 band edges through the electrostatic potential in that middle, with spin–orbit coupling in the valence edge. It and the interface energy are means of the cell's two interfaces. The interface energy is against the bulk semiconductor and the strained contact, whose strain energy is the learned potential's, at the chemical potentials given, which are in the middle of any range that is left free, and against the pure element for any added atoms. That with no reservoir has each cell at the potentials that favour it least, of those that the two crystals allow. A relaxation has settled once its forces are under 0.12 eV/Å and the next step promises under 0.03 eV, or once they are under 0.35 eV/Å and two steps have gained under 0.03 eV.", "check_against_measurements": {"summary": "This method failed its comparison with measurements on such contacts. Against 47 published barriers of cleanly laid contacts on III–V crystals, nearly all pure metals and two on an antimony-covered face, it was 0.30 eV off (root mean square), and 0.19 eV too low on average. The difference between two contacts on one crystal was 0.22 eV off, which is worse than the 0.17 eV of predicting none, though the difference between two semiconductors under one metal did beat that. These compounds, the ordered alloys and interface energies are unchecked. So these values are this method's, and aren't known to be a real contact's.", "properties": {}}, "notes": ["every interface is clean and at 0 K; the search lets the outer 3 to 4 Å of each crystal mix, which for a reactive metal can take up most or all of the contact, as that may be only 11 Å thick", "the search is short and can miss the lowest arrangement, and the barriers have no image lowering or band bending", "the k-mesh is shifted to leave out the zone's centre, so states at a band's very edge aren't sampled; a negative barrier means that the Fermi level lies in the band, and its size is rough", "VASP supplied the band edges' small steps from the k-mesh to the true extrema, and the spin–orbit shift"], "electron_barrier_eV": 1.27, "hole_barrier_eV": 0.68, "hse06_band_gap_eV": 1.95, "interface_energy_J_per_m2": 1.98, "interface_energy_with_no_reservoir_J_per_m2": 2.15, "values_are": "means over the cells", "cells_without_a_result": 0, "barrier_standard_error_eV": 0.1, "barrier_standard_error_is": "from the 0.14 eV by which such a contact's cells usually scatter", "chemical_potentials_against_the_elements_eV": {"B": -0.33, "P": -0.64, "Ni": -0.24}, "cells": [{"contact_face": "(110)", "contact_strains_percent": [-1.2, -3.9], "area_angstrom2": 58.1, "formula": "B94Ni63P53", "electron_barrier_eV": 1.26, "hole_barrier_eV": 0.69, "interface_energy_J_per_m2": 2.03, "k_mesh": [4, 4, 1], "largest_force_eV_per_angstrom": 0.087, "relaxation_settled": true, "thickest_mixed_layer_angstrom": 1.0, "contact_atoms": 106, "contact_atoms_over_3.6_angstrom_from_the_semiconductors": 70, "structure_from_the_learned_potential": {"lattice_angstrom": [[6.409, 4.532, 0.0], [-6.409, 4.532, 0.0], [-0.178, 2.753, 36.328]], "species": ["B", "B", "B", "B", "Ni", "Ni", "Ni", "Ni", "Ni", "Ni", "B", "B", "Ni", "B", "Ni", "Ni", "Ni", "Ni", "Ni", "B", "Ni", "Ni", "P", "B", "Ni", "P", "B", "B", "P", "P", "P", "B", "B", "P", "P", "P", "B", "P", "B", "B", "B", "P", "B", "B", "P", "P", "B", "P", "B", "P", "B", "P", "B", "P", "B", "P", "B", "P", "B", "P", "B", "P", "B", "P", "B", "P", "B", "P", "B", "P", "B", "P", "B", "P", "B", "P", "B", "P", "B", "P", "B", "P", "B", "P", "B", "P", "B", "P", "B", "P", "B", "P", "B", "P", "B", "P", "B", "P", "B", "P", "B", "P", "B", "P", "B", "P", "B", "P", "B", "P", "B", "P", "B", "B", "B", "B", "P", "P", "P", "P", "P", "B", "P", "P", "B", "B", "P", "B", "B", "B", "Ni", "Ni", "Ni", "Ni", "B", "Ni", "Ni", "Ni", "B", "Ni", "Ni", "Ni", "B", "B", "Ni", "Ni", "Ni", "Ni", "Ni", "Ni", "B", "B", "B", "B", "B", "B", "B", "B", "Ni", "Ni", "Ni", "Ni", "Ni", "Ni", "B", "B", "Ni", "Ni", "Ni", "Ni", "B", "B", "Ni", "Ni", "Ni", "Ni", "Ni", "Ni", "B", "B", "B", "B", "B", "B", "B", "B", "Ni", "Ni", "Ni", "Ni", "Ni", "Ni", "B", "B", "Ni", "Ni", "Ni", "Ni", "B", "B", "Ni", "Ni", "Ni", "Ni", "Ni", "Ni", "B", "B", "B", "B"], "cartesian_positions_angstrom": [[-1.813, 6.975, -14.74], [-4.981, 4.74, -14.769], [1.228, 6.228, -14.432], [-1.94, 3.898, -14.417], [1.087, 2.402, -14.268], [4.387, 4.738, -14.122], [-3.131, 5.551, -14.134], [0.007, 7.846, -14.097], [-3.694, 3.01, -13.885], [-0.468, 5.179, -13.901], [-0.094, 0.799, -13.842], [3.165, 3.002, -13.679], [1.96, 4.593, -13.521], [0.24, 3.651, -12.8], [-4.967, 4.796, -12.651], [-1.8, 6.806, -12.44], [-1.942, 4.013, -12.351], [1.183, 6.552, -12.275], [-0.466, 1.932, -12.265], [3.458, 3.947, -12.154], [3.556, 6.003, -12.033], [1.896, 2.696, -11.982], [-0.218, 8.049, -11.831], [-3.691, 3.284, -11.823], [0.061, 4.396, -10.926], [-1.729, 5.617, -10.56], [3.225, 4.523, -10.484], [-3.308, 4.424, -10.487], [1.599, 1.157, -10.399], [1.687, 5.697, -10.38], [-1.562, 1.204, -10.323], [-0.032, 0.072, -10.283], [-1.61, 6.754, -8.868], [3.226, 3.397, -8.871], [0.015, 3.438, -8.867], [-3.214, 3.409, -8.816], [1.612, 2.294, -8.8], [-0.006, 7.892, -8.794], [1.616, 6.8, -8.779], [-1.6, 2.325, -8.77], [3.22, 4.528, -7.238], [-1.603, 5.659, -7.236], [0.009, 4.542, -7.237], [-3.207, 4.541, -7.218], [1.603, 1.139, -7.212], [-1.596, 1.143, -7.203], [-0.003, -0.006, -7.201], [1.615, 5.657, -7.205], [1.609, 6.796, -5.606], [0.001, 3.403, -5.621], [-1.6, 6.794, -5.62], [-3.203, 3.403, -5.614], [-1.6, 2.269, -5.602], [3.21, 3.399, -5.623], [1.603, 2.268, -5.609], [0.003, 7.927, -5.604], [-3.205, 4.532, -4.006], [1.602, 5.665, -4.006], [0.0, 0.0, -4.006], [-1.602, 5.665, -4.006], [0.0, 4.532, -4.006], [-1.602, 1.133, -4.006], [3.205, 4.532, -4.006], [1.602, 1.133, -4.006], [-1.602, 6.798, -2.403], [-3.205, 3.399, -2.403], [1.602, 2.266, -2.403], [0.0, 7.931, -2.403], [1.602, 6.798, -2.403], [0.0, 3.399, -2.403], [-1.602, 2.266, -2.403], [3.205, 3.399, -2.403], [-6.409, 4.532, -0.801], [-1.602, 5.665, -0.801], [3.205, 4.532, -0.801], [1.602, 1.133, -0.801], [-3.205, 4.532, -0.801], [1.602, 5.665, -0.801], [0.0, 4.532, -0.801], [-1.602, 1.133, -0.801], [1.602, 2.266, 0.801], [0.0, 7.931, 0.801], [-1.602, 2.266, 0.801], [3.205, 3.399, 0.801], [-1.602, 6.798, 0.801], [-3.205, 3.399, 0.801], [1.602, 6.798, 0.801], [0.0, 3.399, 0.801], [3.205, 4.532, 2.403], [1.602, 1.133, 2.403], [0.0, 4.532, 2.403], [-1.602, 1.133, 2.403], [0.0, 0.0, 2.403], [-1.602, 5.665, 2.403], [-3.205, 4.532, 2.403], [1.602, 5.665, 2.403], [-1.602, 2.266, 4.006], [3.205, 3.399, 4.006], [1.602, 6.798, 4.006], [0.0, 3.399, 4.006], [1.602, 2.266, 4.006], [0.0, 7.931, 4.006], [-1.602, 6.798, 4.006], [-3.205, 3.399, 4.006], [-0.004, 4.531, 5.606], [-1.607, 1.132, 5.611], [-3.204, 4.53, 5.614], [1.603, 5.661, 5.61], [3.2, 4.528, 5.615], [1.6, 1.13, 5.615], [-0.001, -0.001, 5.618], [-1.606, 5.664, 5.609], [1.612, 6.828, 7.183], [-1.616, 6.822, 7.198], [-1.603, 2.281, 7.2], [1.591, 2.269, 7.207], [0.001, 3.39, 7.21], [-0.005, 7.904, 7.227], [3.183, 3.385, 7.23], [-3.202, 3.404, 7.246], [-1.64, 5.684, 8.763], [0.034, 4.533, 8.76], [4.757, 5.596, 8.772], [1.644, 5.688, 8.78], [0.051, 9.004, 8.776], [-3.232, 4.584, 8.804], [1.586, 1.14, 8.821], [3.188, 4.489, 8.825], [-0.096, 3.479, 10.141], [-0.448, 0.526, 10.341], [1.762, 4.238, 10.452], [-3.526, 3.461, 10.498], [-0.373, 5.67, 10.559], [-1.513, 2.162, 10.611], [1.612, 6.389, 10.65], [4.209, 4.034, 10.724], [1.002, 1.901, 10.798], [-2.823, 5.839, 10.833], [-1.72, 4.094, 10.947], [0.394, 7.992, 10.998], [3.034, 5.832, 11.988], [-0.083, 3.648, 12.148], [1.937, 7.479, 12.216], [-1.35, 5.252, 12.298], [-0.64, 0.669, 12.418], [2.538, 2.971, 12.44], [-4.504, 4.937, 12.617], [-1.352, 7.212, 12.616], [0.701, 5.901, 12.756], [-2.49, 3.54, 12.792], [3.947, 4.313, 12.873], [0.76, 2.04, 12.954], [0.501, 8.035, 13.224], [-2.731, 5.819, 13.283], [2.404, 4.863, 13.727], [-0.774, 2.59, 13.816], [5.364, 4.066, 14.103], [2.163, 1.801, 14.124], [-1.012, 4.794, 14.321], [2.194, 7.067, 14.3], [4.245, 5.712, 14.328], [1.049, 3.449, 14.41], [3.622, 3.12, 14.661], [0.409, 0.842, 14.662], [-2.261, 3.142, 14.782], [0.95, 5.429, 14.732], [-0.171, 7.068, 15.0], [-3.377, 4.785, 15.018], [2.503, 4.919, 15.914], [-0.709, 2.633, 15.954], [-1.828, 4.277, 16.21], [1.382, 6.55, 16.191], [5.14, 4.324, 16.278], [1.938, 2.042, 16.295], [-1.916, 6.253, 16.58], [-5.118, 3.986, 16.6], [-3.077, 2.637, 16.664], [0.135, 4.912, 16.635], [3.372, 3.363, 16.812], [0.173, 1.089, 16.837], [-0.09, 7.112, 17.165], [-3.286, 4.842, 17.196], [1.829, 3.917, 17.647], [-1.372, 1.653, 17.688], [-1.633, 7.679, 18.005], [-4.83, 5.399, 18.028], [-1.58, 3.841, 18.22], [1.618, 6.133, 18.218], [3.653, 4.78, 18.242], [0.46, 2.501, 18.274], [3.02, 2.177, 18.557], [6.22, 4.45, 18.556], [-2.839, 2.208, 18.683], [0.38, 4.479, 18.634], [-0.76, 6.121, 18.88], [-3.933, 3.868, 18.931], [1.921, 3.957, 19.841], [-1.295, 1.671, 19.869], [-2.41, 3.31, 20.142], [0.783, 5.59, 20.082], [4.543, 3.405, 20.169], [1.339, 1.13, 20.217], [-2.474, 5.298, 20.474], [0.736, 7.58, 20.42], [2.765, 6.2, 20.598], [-0.469, 3.919, 20.521], [2.818, 2.409, 20.725], [6.003, 4.664, 20.749], [-0.68, 6.166, 20.981], [-3.848, 3.878, 21.118]]}, "structure_relaxed_in_r2scan": {"lattice_angstrom": [[6.409, 4.532, 0.0], [-6.409, 4.532, 0.0], [-0.197, 2.735, 36.323]], "species": ["B", "B", "B", "B", "Ni", "Ni", "Ni", "Ni", "Ni", "Ni", "B", "B", "Ni", "B", "Ni", "Ni", "Ni", "Ni", "Ni", "B", "Ni", "Ni", "P", "B", "Ni", "P", "B", "B", "P", "P", "P", "B", "B", "P", "P", "P", "B", "P", "B", "B", "B", "P", "B", "B", "P", "P", "B", "P", "B", "P", "B", "P", "B", "P", "B", "P", "B", "P", "B", "P", "B", "P", "B", "P", "B", "P", "B", "P", "B", "P", "B", "P", "B", "P", "B", "P", "B", "P", "B", "P", "B", "P", "B", "P", "B", "P", "B", "P", "B", "P", "B", "P", "B", "P", "B", "P", "B", "P", "B", "P", "B", "P", "B", "P", "B", "P", "B", "P", "B", "P", "B", "P", "B", "B", "B", "B", "P", "P", "P", "P", "P", "B", "P", "P", "B", "B", "P", "B", "B", "B", "Ni", "Ni", "Ni", "Ni", "B", "Ni", "Ni", "Ni", "B", "Ni", "Ni", "Ni", "B", "B", "Ni", "Ni", "Ni", "Ni", "Ni", "Ni", "B", "B", "B", "B", "B", "B", "B", "B", "Ni", "Ni", "Ni", "Ni", "Ni", "Ni", "B", "B", "Ni", "Ni", "Ni", "Ni", "B", "B", "Ni", "Ni", "Ni", "Ni", "Ni", "Ni", "B", "B", "B", "B", "B", "B", "B", "B", "Ni", "Ni", "Ni", "Ni", "Ni", "Ni", "B", "B", "Ni", "Ni", "Ni", "Ni", "B", "B", "Ni", "Ni", "Ni", "Ni", "Ni", "Ni", "B", "B", "B", "B"], "cartesian_positions_angstrom": [[-1.782, 6.996, -14.704], [-4.948, 4.752, -14.74], [1.238, 6.216, -14.413], [-1.935, 3.872, -14.41], [1.108, 2.398, -14.261], [4.424, 4.722, -14.124], [-3.085, 5.551, -14.13], [0.04, 7.852, -14.056], [-3.708, 3.044, -13.872], [-0.46, 5.135, -13.905], [-0.097, 0.822, -13.825], [3.153, 2.984, -13.688], [2.0, 4.598, -13.542], [0.301, 3.693, -12.748], [-4.949, 4.857, -12.645], [-1.784, 6.829, -12.447], [-1.952, 4.044, -12.318], [1.18, 6.503, -12.269], [-0.477, 1.985, -12.276], [3.471, 3.974, -12.196], [3.555, 6.012, -12.023], [1.939, 2.737, -11.936], [-0.165, 8.046, -11.834], [-3.72, 3.3, -11.835], [0.022, 4.388, -10.868], [-1.749, 5.644, -10.557], [3.196, 4.512, -10.493], [-3.308, 4.431, -10.495], [1.59, 1.162, -10.391], [1.672, 5.69, -10.356], [-1.558, 1.21, -10.337], [-0.034, 0.067, -10.283], [-1.619, 6.75, -8.871], [3.22, 3.396, -8.861], [0.007, 3.431, -8.848], [-3.215, 3.408, -8.812], [1.605, 2.295, -8.791], [-0.012, 7.891, -8.78], [1.61, 6.797, -8.778], [-1.608, 2.318, -8.773], [3.217, 4.529, -7.234], [-1.61, 5.657, -7.234], [0.001, 4.537, -7.23], [-3.215, 4.541, -7.215], [1.596, 1.138, -7.205], [-1.602, 1.14, -7.2], [-0.01, -0.005, -7.197], [1.607, 5.655, -7.199], [1.606, 6.796, -5.604], [-0.002, 3.402, -5.616], [-1.604, 6.795, -5.62], [-3.206, 3.401, -5.611], [-1.603, 2.269, -5.603], [3.206, 3.398, -5.619], [1.598, 2.268, -5.606], [-0.002, 7.926, -5.602], [-3.205, 4.532, -4.006], [1.602, 5.665, -4.006], [0.0, 0.0, -4.006], [-1.602, 5.665, -4.006], [0.0, 4.532, -4.006], [-1.602, 1.133, -4.006], [3.205, 4.532, -4.006], [1.602, 1.133, -4.006], [-1.602, 6.798, -2.403], [-3.205, 3.399, -2.403], [1.602, 2.266, -2.403], [0.0, 7.931, -2.403], [1.602, 6.798, -2.403], [0.0, 3.399, -2.403], [-1.602, 2.266, -2.403], [3.205, 3.399, -2.403], [-6.409, 4.532, -0.801], [-1.602, 5.665, -0.801], [3.205, 4.532, -0.801], [1.602, 1.133, -0.801], [-3.205, 4.532, -0.801], [1.602, 5.665, -0.801], [0.0, 4.532, -0.801], [-1.602, 1.133, -0.801], [1.602, 2.266, 0.801], [0.0, 7.931, 0.801], [-1.602, 2.266, 0.801], [3.205, 3.399, 0.801], [-1.602, 6.798, 0.801], [-3.205, 3.399, 0.801], [1.602, 6.798, 0.801], [0.0, 3.399, 0.801], [3.205, 4.532, 2.403], [1.602, 1.133, 2.403], [0.0, 4.532, 2.403], [-1.602, 1.133, 2.403], [0.0, 0.0, 2.403], [-1.602, 5.665, 2.403], [-3.205, 4.532, 2.403], [1.602, 5.665, 2.403], [-1.602, 2.266, 4.006], [3.205, 3.399, 4.006], [1.602, 6.798, 4.006], [0.0, 3.399, 4.006], [1.602, 2.266, 4.006], [0.0, 7.931, 4.006], [-1.602, 6.798, 4.006], [-3.205, 3.399, 4.006], [-0.0, 4.543, 5.597], [-1.601, 1.136, 5.608], [-3.204, 4.537, 5.615], [1.608, 5.663, 5.605], [3.206, 4.535, 5.616], [1.601, 1.133, 5.615], [0.002, 0.0, 5.617], [-1.604, 5.665, 5.608], [1.612, 6.83, 7.178], [-1.608, 6.825, 7.193], [-1.596, 2.302, 7.187], [1.599, 2.288, 7.197], [0.011, 3.409, 7.189], [-0.005, 7.908, 7.219], [3.197, 3.389, 7.222], [-3.203, 3.41, 7.241], [-1.625, 5.683, 8.748], [0.042, 4.545, 8.754], [4.774, 5.612, 8.733], [1.688, 5.692, 8.755], [0.057, 9.035, 8.752], [-3.22, 4.598, 8.805], [1.591, 1.154, 8.791], [3.211, 4.502, 8.805], [-0.099, 3.476, 10.123], [-0.471, 0.513, 10.32], [1.753, 4.257, 10.455], [-3.522, 3.425, 10.484], [-0.386, 5.645, 10.569], [-1.505, 2.151, 10.598], [1.606, 6.364, 10.65], [4.197, 4.028, 10.724], [0.998, 1.897, 10.788], [-2.835, 5.822, 10.879], [-1.724, 4.081, 10.947], [0.395, 7.99, 10.97], [3.042, 5.818, 11.998], [-0.103, 3.625, 12.156], [1.93, 7.445, 12.19], [-1.348, 5.225, 12.296], [-0.648, 0.632, 12.405], [2.525, 2.972, 12.444], [-4.534, 4.901, 12.621], [-1.373, 7.19, 12.608], [0.701, 5.865, 12.771], [-2.493, 3.516, 12.796], [3.947, 4.307, 12.866], [0.757, 2.023, 12.923], [0.478, 7.983, 13.154], [-2.762, 5.786, 13.233], [2.425, 4.865, 13.752], [-0.759, 2.593, 13.835], [5.37, 4.051, 14.102], [2.162, 1.792, 14.117], [-1.011, 4.772, 14.33], [2.187, 7.05, 14.291], [4.262, 5.702, 14.345], [1.056, 3.437, 14.419], [3.608, 3.139, 14.648], [0.396, 0.867, 14.651], [-2.261, 3.13, 14.784], [0.954, 5.414, 14.744], [-0.181, 7.048, 14.98], [-3.39, 4.769, 14.998], [2.505, 4.918, 15.946], [-0.699, 2.635, 15.976], [-1.83, 4.269, 16.207], [1.376, 6.544, 16.187], [5.143, 4.291, 16.281], [1.939, 2.02, 16.293], [-1.94, 6.242, 16.561], [-5.137, 3.977, 16.578], [-3.089, 2.643, 16.648], [0.121, 4.919, 16.643], [3.37, 3.356, 16.806], [0.173, 1.083, 16.826], [-0.113, 7.086, 17.13], [-3.307, 4.814, 17.16], [1.85, 3.93, 17.693], [-1.35, 1.658, 17.719], [-1.63, 7.668, 18.016], [-4.822, 5.395, 18.032], [-1.579, 3.81, 18.22], [1.623, 6.102, 18.218], [3.676, 4.771, 18.26], [0.475, 2.492, 18.292], [3.013, 2.202, 18.554], [6.218, 4.461, 18.551], [-2.841, 2.196, 18.684], [0.374, 4.463, 18.649], [-0.778, 6.093, 18.857], [-3.95, 3.844, 18.903], [1.918, 3.953, 19.875], [-1.293, 1.662, 19.891], [-2.424, 3.295, 20.132], [0.767, 5.581, 20.084], [4.558, 3.383, 20.183], [1.345, 1.098, 20.229], [-2.492, 5.272, 20.451], [0.711, 7.562, 20.401], [2.748, 6.206, 20.592], [-0.482, 3.899, 20.532], [2.818, 2.392, 20.721], [6.007, 4.656, 20.76], [-0.7, 6.113, 20.976], [-3.87, 3.852, 21.09]]}}, {"contact_face": "(001)", "contact_strains_percent": [1.7, -6.6], "area_angstrom2": 58.1, "formula": "B89Ni56P48", "electron_barrier_eV": 1.29, "hole_barrier_eV": 0.66, "interface_energy_J_per_m2": 1.94, "rough_electron_barriers_at_the_semiconductors_upper_and_lower_faces_from_the_field_in_its_middle_eV": [1.38, 1.2], "k_mesh": [4, 4, 1], "largest_force_eV_per_angstrom": 0.06, "relaxation_settled": true, "thickest_mixed_layer_angstrom": 0.0, "contact_atoms": 97, "contact_atoms_over_3.6_angstrom_from_the_semiconductors": 68, "structure_from_the_learned_potential": {"lattice_angstrom": [[6.409, 4.532, 0.0], [-6.409, 4.532, 0.0], [1.51, 0.07, 33.072]], "species": ["Ni", "Ni", "Ni", "Ni", "B", "B", "B", "B", "Ni", "Ni", "Ni", "Ni", "B", "B", "B", "B", "Ni", "Ni", "Ni", "Ni", "Ni", "Ni", "Ni", "Ni", "B", "B", "B", "B", "P", "P", "B", "B", "B", "P", "P", "P", "P", "B", "B", "P", "P", "B", "B", "B", "P", "B", "P", "B", "P", "B", "P", "B", "P", "B", "P", "B", "P", "B", "P", "B", "P", "B", "P", "B", "P", "B", "P", "B", "P", "B", "P", "B", "P", "B", "P", "B", "P", "B", "P", "B", "P", "B", "P", "B", "P", "B", "P", "B", "P", "B", "P", "B", "P", "B", "P", "B", "P", "B", "P", "B", "P", "B", "P", "B", "P", "B", "P", "B", "B", "P", "P", "B", "B", "P", "P", "B", "B", "P", "P", "P", "P", "B", "B", "B", "B", "Ni", "Ni", "Ni", "Ni", "Ni", "Ni", "Ni", "Ni", "B", "B", "B", "B", "Ni", "Ni", "Ni", "Ni", "B", "B", "B", "B", "Ni", "Ni", "Ni", "Ni", "B", "B", "B", "B", "Ni", "Ni", "Ni", "Ni", "Ni", "Ni", "Ni", "Ni", "B", "B", "B", "B", "Ni", "Ni", "Ni", "Ni", "B", "B", "B", "B", "Ni", "Ni", "Ni", "Ni", "B", "B", "B", "B", "Ni", "Ni", "Ni", "Ni", "Ni", "Ni", "Ni", "Ni", "B", "B", "B", "B"], "cartesian_positions_angstrom": [[-0.447, 7.974, -13.054], [-0.442, 3.472, -13.031], [-3.684, 5.701, -13.022], [2.758, 5.743, -12.973], [3.953, 2.894, -12.756], [-2.461, 2.952, -12.697], [0.769, 5.218, -12.698], [0.76, 0.585, -12.684], [1.977, 3.489, -12.439], [-1.216, 1.206, -12.375], [-1.227, 5.712, -12.379], [-4.45, 3.443, -12.356], [-1.288, 7.38, -11.32], [-1.277, 2.842, -11.288], [-4.488, 5.005, -11.176], [1.903, 5.131, -11.163], [-2.604, 4.302, -10.865], [3.787, 4.302, -10.837], [0.724, 2.002, -10.839], [0.626, 6.568, -10.825], [-0.066, 8.852, -10.771], [-3.159, 6.538, -10.778], [0.005, 4.29, -10.697], [3.236, 6.561, -10.604], [1.938, 3.526, -10.366], [-1.286, 1.256, -10.244], [-1.314, 5.779, -10.242], [1.632, 6.867, -8.848], [-3.158, 3.431, -8.837], [-0.005, 7.912, -8.827], [-1.592, 6.719, -8.782], [1.563, 2.348, -8.785], [-1.624, 2.184, -8.772], [3.251, 3.415, -8.755], [-0.069, 3.384, -8.725], [1.609, 5.674, -7.278], [-4.798, 5.652, -7.27], [0.009, 0.005, -7.218], [-3.191, 4.55, -7.209], [4.812, 5.643, -7.191], [-1.604, 5.66, -7.187], [-0.002, 4.566, -7.18], [3.206, 4.561, -7.178], [1.605, 6.794, -5.628], [0.008, 3.402, -5.608], [-1.603, 6.806, -5.601], [-3.207, 3.397, -5.618], [-1.597, 2.269, -5.605], [3.199, 3.396, -5.604], [1.604, 2.259, -5.626], [0.009, 7.932, -5.618], [-3.205, 4.532, -4.006], [1.602, 5.665, -4.006], [0.0, 0.0, -4.006], [-1.602, 5.665, -4.006], [0.0, 4.532, -4.006], [-1.602, 1.133, -4.006], [3.205, 4.532, -4.006], [1.602, 1.133, -4.006], [-1.602, 6.798, -2.403], [-3.205, 3.399, -2.403], [1.602, 2.266, -2.403], [0.0, 7.931, -2.403], [1.602, 6.798, -2.403], [0.0, 3.399, -2.403], [-1.602, 2.266, -2.403], [3.205, 3.399, -2.403], [-6.409, 4.532, -0.801], [-1.602, 5.665, -0.801], [3.205, 4.532, -0.801], [1.602, 1.133, -0.801], [-3.205, 4.532, -0.801], [1.602, 5.665, -0.801], [0.0, 4.532, -0.801], [-1.602, 1.133, -0.801], [1.602, 2.266, 0.801], [0.0, 7.931, 0.801], [-1.602, 2.266, 0.801], [3.205, 3.399, 0.801], [-1.602, 6.798, 0.801], [-3.205, 3.399, 0.801], [1.602, 6.798, 0.801], [0.0, 3.399, 0.801], [3.205, 4.532, 2.403], [1.602, 1.133, 2.403], [0.0, 4.532, 2.403], [-1.602, 1.133, 2.403], [0.0, 0.0, 2.403], [-1.602, 5.665, 2.403], [-3.205, 4.532, 2.403], [1.602, 5.665, 2.403], [-1.602, 2.266, 4.006], [3.205, 3.399, 4.006], [1.602, 6.798, 4.006], [0.0, 3.399, 4.006], [1.602, 2.266, 4.006], [0.0, 7.931, 4.006], [-1.602, 6.798, 4.006], [-3.205, 3.399, 4.006], [-0.002, 4.524, 5.626], [-1.598, 1.128, 5.612], [-3.207, 4.532, 5.604], [1.593, 5.664, 5.614], [3.202, 4.533, 5.603], [1.595, 1.131, 5.614], [-0.0, -0.008, 5.626], [-1.598, 5.66, 5.612], [-1.604, 2.291, 7.188], [-1.605, 6.823, 7.189], [-3.208, 3.377, 7.189], [3.201, 3.378, 7.189], [1.592, 6.808, 7.205], [1.593, 2.275, 7.205], [-0.004, 3.401, 7.27], [-0.005, 7.933, 7.27], [-3.189, 4.478, 8.745], [3.22, 4.478, 8.745], [-1.641, 1.171, 8.801], [-1.641, 5.702, 8.801], [1.62, 5.644, 8.805], [-4.79, 5.644, 8.805], [-0.022, 4.597, 8.835], [-0.021, 0.065, 8.834], [2.994, 3.53, 10.215], [-3.416, 3.53, 10.215], [4.899, 4.31, 10.55], [-1.51, 4.311, 10.551], [1.746, 2.084, 10.725], [1.747, 6.615, 10.726], [-2.086, 2.075, 10.825], [1.044, 4.32, 10.813], [-5.366, 4.32, 10.814], [-2.086, 6.607, 10.825], [-0.212, 2.842, 11.078], [-0.212, 7.373, 11.077], [2.991, 5.154, 11.243], [-3.419, 5.153, 11.243], [-0.243, 1.265, 12.286], [-0.242, 5.796, 12.285], [2.956, 3.524, 12.334], [-3.453, 3.524, 12.334], [0.95, 2.95, 12.594], [0.951, 7.481, 12.595], [-2.217, 5.274, 12.618], [4.192, 5.275, 12.619], [-1.023, 8.061, 12.898], [-1.024, 3.526, 12.9], [-4.248, 5.782, 12.986], [2.164, 5.782, 12.989], [2.097, 7.431, 14.104], [-1.097, 5.162, 14.069], [5.309, 5.164, 14.071], [2.096, 2.899, 14.103], [-2.4, 2.105, 14.445], [0.785, 4.362, 14.452], [-5.624, 4.362, 14.451], [-2.398, 6.637, 14.431], [-3.014, 4.372, 14.676], [0.191, 6.638, 14.671], [0.188, 2.105, 14.674], [3.394, 4.371, 14.679], [-1.118, 3.576, 15.024], [2.09, 5.842, 15.055], [-4.322, 5.842, 15.051], [-1.117, 8.111, 15.019], [2.018, 7.48, 16.2], [-1.192, 5.207, 16.182], [5.211, 5.207, 16.192], [2.011, 2.946, 16.198], [3.218, 5.731, 16.511], [0.01, 3.468, 16.489], [0.01, 8.0, 16.48], [-3.196, 5.722, 16.495], [-1.983, 2.943, 16.806], [1.209, 5.213, 16.804], [-5.207, 5.214, 16.803], [-1.987, 7.469, 16.788], [-5.277, 3.575, 17.943], [-2.072, 5.834, 17.946], [-2.058, 1.317, 17.975], [1.136, 3.577, 17.954], [-3.38, 4.369, 18.32], [-0.171, 6.637, 18.323], [-0.168, 2.104, 18.346], [3.042, 4.371, 18.303], [2.447, 6.629, 18.55], [-0.769, 4.37, 18.534], [5.626, 4.366, 18.555], [2.424, 2.098, 18.548], [-2.079, 2.91, 18.924], [1.131, 5.172, 18.902], [-5.289, 5.163, 18.902], [-2.09, 7.415, 18.885]]}, "structure_relaxed_in_r2scan": {"lattice_angstrom": [[6.409, 4.532, 0.0], [-6.409, 4.532, 0.0], [1.532, 0.048, 33.024]], "species": ["Ni", "Ni", "Ni", "Ni", "B", "B", "B", "B", "Ni", "Ni", "Ni", "Ni", "B", "B", "B", "B", "Ni", "Ni", "Ni", "Ni", "Ni", "Ni", "Ni", "Ni", "B", "B", "B", "B", "P", "P", "B", "B", "B", "P", "P", "P", "P", "B", "B", "P", "P", "B", "B", "B", "P", "B", "P", "B", "P", "B", "P", "B", "P", "B", "P", "B", "P", "B", "P", "B", "P", "B", "P", "B", "P", "B", "P", "B", "P", "B", "P", "B", "P", "B", "P", "B", "P", "B", "P", "B", "P", "B", "P", "B", "P", "B", "P", "B", "P", "B", "P", "B", "P", "B", "P", "B", "P", "B", "P", "B", "P", "B", "P", "B", "P", "B", "P", "B", "B", "P", "P", "B", "B", "P", "P", "B", "B", "P", "P", "P", "P", "B", "B", "B", "B", "Ni", "Ni", "Ni", "Ni", "Ni", "Ni", "Ni", "Ni", "B", "B", "B", "B", "Ni", "Ni", "Ni", "Ni", "B", "B", "B", "B", "Ni", "Ni", "Ni", "Ni", "B", "B", "B", "B", "Ni", "Ni", "Ni", "Ni", "Ni", "Ni", "Ni", "Ni", "B", "B", "B", "B", "Ni", "Ni", "Ni", "Ni", "B", "B", "B", "B", "Ni", "Ni", "Ni", "Ni", "B", "B", "B", "B", "Ni", "Ni", "Ni", "Ni", "Ni", "Ni", "Ni", "Ni", "B", "B", "B", "B"], "cartesian_positions_angstrom": [[-0.459, 7.993, -13.019], [-0.476, 3.483, -12.997], [-3.668, 5.714, -12.978], [2.758, 5.736, -12.954], [3.937, 2.913, -12.695], [-2.48, 2.929, -12.631], [0.76, 5.217, -12.678], [0.769, 0.593, -12.663], [1.933, 3.485, -12.422], [-1.217, 1.213, -12.333], [-1.236, 5.728, -12.345], [-4.469, 3.446, -12.344], [-1.291, 7.395, -11.283], [-1.275, 2.846, -11.236], [-4.494, 5.016, -11.144], [1.892, 5.139, -11.142], [-2.621, 4.304, -10.871], [3.762, 4.294, -10.836], [0.705, 2.008, -10.804], [0.607, 6.566, -10.812], [-0.046, 8.852, -10.763], [-3.176, 6.53, -10.71], [0.009, 4.291, -10.681], [3.231, 6.56, -10.605], [1.932, 3.542, -10.359], [-1.294, 1.24, -10.221], [-1.317, 5.766, -10.236], [1.632, 6.872, -8.827], [-3.169, 3.419, -8.825], [-0.003, 7.908, -8.812], [-1.589, 6.724, -8.779], [1.568, 2.353, -8.77], [-1.623, 2.194, -8.76], [3.248, 3.404, -8.745], [-0.067, 3.381, -8.716], [1.611, 5.673, -7.271], [-4.796, 5.649, -7.256], [0.009, 0.004, -7.212], [-3.189, 4.548, -7.209], [4.81, 5.642, -7.178], [-1.603, 5.656, -7.179], [0.004, 4.564, -7.178], [3.206, 4.558, -7.179], [1.607, 6.794, -5.628], [0.009, 3.398, -5.605], [-1.603, 6.809, -5.6], [-3.205, 3.393, -5.618], [-1.597, 2.271, -5.602], [3.199, 3.394, -5.605], [1.604, 2.26, -5.625], [0.01, 7.928, -5.615], [-3.205, 4.532, -4.006], [1.602, 5.665, -4.006], [0.0, 0.0, -4.006], [-1.602, 5.665, -4.006], [0.0, 4.532, -4.006], [-1.602, 1.133, -4.006], [3.205, 4.532, -4.006], [1.602, 1.133, -4.006], [-1.602, 6.798, -2.403], [-3.205, 3.399, -2.403], [1.602, 2.266, -2.403], [0.0, 7.931, -2.403], [1.602, 6.798, -2.403], [0.0, 3.399, -2.403], [-1.602, 2.266, -2.403], [3.205, 3.399, -2.403], [-6.409, 4.532, -0.801], [-1.602, 5.665, -0.801], [3.205, 4.532, -0.801], [1.602, 1.133, -0.801], [-3.205, 4.532, -0.801], [1.602, 5.665, -0.801], [0.0, 4.532, -0.801], [-1.602, 1.133, -0.801], [1.602, 2.266, 0.801], [0.0, 7.931, 0.801], [-1.602, 2.266, 0.801], [3.205, 3.399, 0.801], [-1.602, 6.798, 0.801], [-3.205, 3.399, 0.801], [1.602, 6.798, 0.801], [0.0, 3.399, 0.801], [3.205, 4.532, 2.403], [1.602, 1.133, 2.403], [0.0, 4.532, 2.403], [-1.602, 1.133, 2.403], [0.0, 0.0, 2.403], [-1.602, 5.665, 2.403], [-3.205, 4.532, 2.403], [1.602, 5.665, 2.403], [-1.602, 2.266, 4.006], [3.205, 3.399, 4.006], [1.602, 6.798, 4.006], [0.0, 3.399, 4.006], [1.602, 2.266, 4.006], [0.0, 7.931, 4.006], [-1.602, 6.798, 4.006], [-3.205, 3.399, 4.006], [0.001, 4.528, 5.625], [-1.599, 1.126, 5.613], [-3.207, 4.54, 5.602], [1.596, 5.664, 5.615], [3.202, 4.538, 5.602], [1.595, 1.132, 5.615], [-0.0, -0.004, 5.624], [-1.597, 5.658, 5.613], [-1.606, 2.294, 7.189], [-1.605, 6.826, 7.188], [-3.203, 3.379, 7.182], [3.206, 3.378, 7.182], [1.595, 6.811, 7.206], [1.595, 2.279, 7.206], [-0.004, 3.4, 7.264], [-0.004, 7.932, 7.263], [-3.185, 4.498, 8.744], [3.223, 4.496, 8.744], [-1.625, 1.16, 8.784], [-1.625, 5.693, 8.784], [1.618, 5.639, 8.794], [-4.791, 5.639, 8.794], [-0.021, 4.606, 8.804], [-0.021, 0.073, 8.804], [2.983, 3.507, 10.204], [-3.427, 3.506, 10.205], [4.884, 4.299, 10.551], [-1.525, 4.298, 10.549], [1.712, 2.078, 10.727], [1.712, 6.61, 10.727], [-2.075, 2.073, 10.83], [1.044, 4.312, 10.797], [-5.364, 4.311, 10.795], [-2.074, 6.605, 10.831], [-0.214, 2.835, 11.064], [-0.214, 7.366, 11.063], [2.977, 5.149, 11.199], [-3.433, 5.15, 11.198], [-0.239, 1.256, 12.29], [-0.239, 5.788, 12.289], [2.955, 3.516, 12.302], [-3.453, 3.516, 12.301], [0.942, 2.946, 12.591], [0.942, 7.477, 12.591], [-2.219, 5.252, 12.567], [4.191, 5.252, 12.566], [-1.037, 8.053, 12.896], [-1.037, 3.518, 12.898], [-4.239, 5.775, 12.963], [2.172, 5.776, 12.963], [2.105, 7.432, 14.085], [-1.099, 5.184, 14.052], [5.309, 5.187, 14.055], [2.102, 2.9, 14.087], [-2.412, 2.106, 14.476], [0.776, 4.362, 14.431], [-5.633, 4.361, 14.43], [-2.412, 6.637, 14.464], [-3.003, 4.382, 14.627], [0.202, 6.643, 14.666], [0.2, 2.11, 14.669], [3.405, 4.379, 14.626], [-1.12, 3.581, 14.997], [2.084, 5.84, 15.034], [-4.328, 5.839, 15.032], [-1.119, 8.114, 14.993], [2.032, 7.505, 16.184], [-1.195, 5.22, 16.16], [5.208, 5.217, 16.164], [2.025, 2.967, 16.19], [3.224, 5.758, 16.492], [0.012, 3.494, 16.475], [0.013, 8.021, 16.47], [-3.188, 5.751, 16.479], [-1.967, 2.953, 16.803], [1.206, 5.234, 16.784], [-5.213, 5.238, 16.784], [-1.976, 7.482, 16.786], [-5.261, 3.568, 17.929], [-2.058, 5.839, 17.947], [-2.048, 1.316, 17.964], [1.147, 3.567, 17.943], [-3.379, 4.374, 18.291], [-0.174, 6.643, 18.347], [-0.174, 2.11, 18.371], [3.036, 4.377, 18.276], [2.463, 6.628, 18.539], [-0.754, 4.369, 18.48], [5.646, 4.364, 18.488], [2.451, 2.096, 18.546], [-2.074, 2.924, 18.91], [1.131, 5.168, 18.879], [-5.282, 5.161, 18.883], [-2.08, 7.438, 18.878]]}}], "notes_on_the_results": {"notes": ["the search could add or remove atoms at the chemical potentials given, as if from a reservoir, and the interface energy includes what that gained; had the two crystals been their only source, with pure elements left over, the same cells would give 2.15 J/m², or less if those elements reacted in turn"]}, "run_times": ["structure search with the learned potential PET-MAD, 2 runs (193 to 210 atoms): 1,856 to 2,177 s each on 16 vCPUs (AMD EPYC).", "r²SCAN relaxation in our DFT code, 2 runs (193 to 210 atoms): 121 to 274 s each on 16 vCPUs (AMD EPYC, Intel Xeon).", "r²SCAN single point in our DFT code (210 atoms): 1,713 s on 16 vCPUs (AMD EPYC).", "r²SCAN single point in our DFT code (193 atoms): 163 s on 16 vCPUs (AMD EPYC)."]}